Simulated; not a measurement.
{"subject": "A step of wet etching: the Ta–N bond of TaO(OH)₂–NHTaO(OH)₂, attacked in water by HCl, with 3 further water molecules", "context": "The cluster is a free molecule that stands for one site of the oxidised surface of a nitride of Ta, with no lattice to hold it. A metal starts with at most four neighbours here, fewer than it has in many solids, and so may react far more easily than its film. Its levels include its uptake of water, which is taken to be fast, so they aren't like for like with a nonmetal's. It can take up only the case's own few waters, which it shares with any second metal, so it may still have too few. The etchant is met in hydrochloric acid and the SC-2 clean. Clusters and etchants are crossed systematically, so this needn't be a workable etch, and one step's rate isn't a film's etch rate.", "cluster_smiles": "[O]=[Ta]([OH])([OH])[NH:2][Ta:1](=[O])([OH])[OH]", "etchant_smiles": "[ClH:3]", "numbered_atoms": "1 is the centre, 2 leaves it, and 3 or an atom like it attacks. Protons on N, O, S and halogens are free to move, so the names are of the starting forms.", "total_charge": 0, "method": {"search": "A learned potential (OrbMol-v2), with a correction for the solvent that we fitted to DFT, searched at random for the complexes, intermediates and saddles, with protons passing directly or by way of the other molecules. It kept only paths on which the named etchant breaks the named bond, though a water may bind the centre too, and which leave the cluster's other bonds whole. So an attack by another of the molecules, on another bond or on a capping group may be faster. It also left out structures with a further bridge to a metal, which can be much lower. Most of that search ran on a quicker network that we taught to copy the potential, which then refined the lowest. A second search tried more of the waters on each metal, and other ways of sharing them and their protons, at the minima and saddles of the likelier paths, and a third did so again at those that then seemed to decide the barrier. DFT converged those that seemed clearly lower, and ωB97M-V chose among them. B3LYP-D4 binds each of a metal's ligands about 10 kJ/mol more weakly than ωB97M-V. That, and its liking for H₃O⁺, were then allowed for in choosing those forms, the paths and the side wells. All structures are closed shells, so no path by way of radicals, or of the solid's own electrons and holes, was searched.", "structures_and_vibrations": "B3LYP-D4 in PySCF, in a C-PCM continuum of water with SMD's radii (but at least 2 Å for metals), then converged the lowest candidates, followed each saddle downhill to both its ends by relaxations in short steps, and gave the vibrations, by differences of its forces. Its basis is def2-SVP on H to F, and def2-TZVP on heavier atoms without the main groups' f functions, with diffuse functions on N, chalcogens and halogens. Every structure, vibration and energy here is from DFT or beyond. ", "energies": "Final energies are single points by PySCF, in the def2-TZVPD basis with density fitting, in SMD's continuum of water at 25 °C, with SMD18's radii for Br and I and at least 2 Å for each metal. Elements past Kr have def2's scalar-relativistic core potentials, and there is no other relativity, no spin–orbit coupling and no counterpoise correction. The second continuum is C-PCM, with 1.2 times the van der Waals radii (1.32 Å for H, and at least 2.4 Å for metals) and no surface tensions. The values in a vacuum are on the same structures. There most ions with two or more negative charges don't bind their last electrons, which only the basis holds in. CCSD(T) is a composite estimate of its basis limit in a vacuum, with ωB97M-V's solvation energy added: Hartree–Fock in quadruple zeta, MP2's correlation extrapolated from triple and quadruple zeta (both by PySCF), and Psi4's DLPNO-CCSD(T) less its local MP2 in triple zeta, with its normal cut-offs, but for a tight one on pairs and looser ones on triples. The bases are jun-cc-pV(n+d)Z for H, B to F and Al to Cl, cc-pwCVnZ for the d block, and aug-cc-pwCVnZ less its highest diffuse shell for the heavier p block, with core potentials from Cu on. The d block's outer cores and the heavier p block's d shells are correlated, and other cores are frozen. On 14 small reactions of ours, the local approximation was 0.014 eV (0.6% of their mean size) from canonical CCSD(T) on average, and at most 0.04 eV (3%), and bound every complex a little too weakly.", "charges_and_bond_orders": "Charges, Wiberg's bond orders (both in intrinsic atomic orbitals) and frontier levels are ωB97M-V's in SMD. Atoms are numbered by their lines in that point's own structure, and angles are in degrees.", "free_energies": "A free energy adds to each method's energy the zero-point and thermal terms of a rigid rotor and harmonic oscillator, with Grimme's free-rotor entropy for soft modes, at 1 mol/L. Each state is the lowest arrangement that was found for it, with no symmetry number or entropy of conformers, so values are for one bond. Changes of conformer and of hydrogen bonds, the moves of protons away from an intermediate's centre or within the reactants' and products' complexes, and a metal's uptake of water are all taken to be fast.", "barriers_and_rates": "The barrier is the largest rise in free energy along the path, from the separate reactants, their complex, or any intermediate that is reached before that rise's top. B3LYP-D4, with estimated thermal terms, judges which minima off the path are so reached. But where such a minimum seemed deep enough to raise the barrier, and its way in lay within about 30 kJ/mol of that top, ωB97M-V at 25 °C settles it for all methods. Every method's barrier is along the path that is lowest by ωB97M-V, which needn't be its own lowest. Rates are Eyring's, with no tunnelling or recrossing. The continuum is that of pure water at 25 °C at every temperature, which is a rough stand-in for a hot or concentrated bath, and its own entropy is counted in the energy. Bringing molecules together costs a gas's entropy here, so a barrier from the separate reactants probably grows too fast with temperature, by roughly 15 kJ/mol in 100 K, and these rates give no reliable activation energy."}, "known_errors": "These calculations missed their check against measurements, in every method. On 31 measured rates of molecules in water, ωB97M-V's barriers are 13 kJ/mol (17%) off on average, which is over a hundredfold in rate. It orders 49 of 53 clearly different pairs of molecules' rates rightly, but its differences are about as far off as the measured ones are large. Against 19 etch rates of Si, Ge and their compounds, each taken as one site's barrier, it's 27 kJ/mol (30%) off, and orders only 16 of 21 clear pairs rightly, so it doesn't predict selectivities. Its 22 activation energies are 30 kJ/mol (51%) too low on average. No molecule tested an oxidation, fluoride's attack on Si, or any bond of Si or Ge but Si–O, and nothing tested HfO₂, ZrO₂, a low-k film or any III–V compound but AlN. For metals, ωB97M-V's barriers are 15 kJ/mol (29%) too low on average for eight exchanges on dissolved Al and Ga. Against nine etch rates of metals' oxides they are 44 (54%) too low, and order only 8 of 14 clear pairs rightly. In our own tests, three new searches in place of the one, with an earlier and less thorough way of following them up, moved 102 barriers by 4 kJ/mol (6%) on average, 13 of them by over 10, and by at most 26. Converging and vibrating the structures again in a triple-zeta basis on every atom moved 21 smaller cases' barriers by 1.2 kJ/mol (1.4%) on average, and by at most 4. The forces leave out the grid's response. Adding it, on a finer grid, moved 34 structures' free energies by 0.3 kJ/mol on average (0.4% of a typical barrier), and by at most 3.", "separate_reactants": {"about": "The zero of every level is the cluster alone at 1 mol/L, and the etchant together with its waters at 1 mol/L, each in the continuum. That leaves out the coming together of Cl⁻ and H₃O⁺ from a dilute bath, whose free energy is +22 kJ/mol by ωB97M-V at 1 mol/L, from three waters round each. Its metal has taken up no more water there, so the other levels include any that it then binds.", "cluster": {"centre": "Ta6", "centre's_charge": 1.95, "centre's_neighbours": [{"atoms": "Ta6–N5", "group": "NH(Ta), which leaves", "length_ang": 2.019, "bond_order": 0.9, "charge": -1.04, "hydrogen_bonds_accepted": 0}, {"atoms": "Ta6–O7", "group": "O", "length_ang": 1.756, "bond_order": 1.75, "charge": -0.79, "hydrogen_bonds_accepted": 0, "angle_from_the_leaving_atom": 105}, {"atoms": "Ta6–O8", "group": "OH", "length_ang": 1.929, "bond_order": 0.9, "charge": -0.82, "hydrogen_bonds_accepted": 0, "angle_from_the_leaving_atom": 110}, {"atoms": "Ta6–O9", "group": "OH", "length_ang": 1.929, "bond_order": 0.9, "charge": -0.82, "hydrogen_bonds_accepted": 0, "angle_from_the_leaving_atom": 110}], "highest_filled_eV": -10.154, "lowest_empty_eV": 0.555, "imaginary_modes_counted_as_real_per_cm": ["8i"]}, "etchant_with_its_waters": {"molecules": "Cl⁻ + H₃O⁺ + 2 H₂O", "highest_filled_eV": -9.665}}, "mechanism": "binding first: the metal takes a new group, beside its waters or in place of one, and the bond breaks afterwards", "lowest_path_found": [{"point": "the reactants' complex", "molecules": "Ta₂H₁₂NO₉⁺ + Cl⁻", "free_energy_at_25_C_kJ_per_mol": {"ωB97M-V": -124.7, "PBE0-D3(BJ)": -101.7, "r²SCAN-D4": -115.1, "LC-ωPBE-D3(BJ)": -128.9, "ωB97M-V in C-PCM": -149.5}, "energy_without_thermal_terms_by_ωB97M-V_kJ_per_mol": -201.4, "centre": "Ta6", "centre's_charge": 1.97, "centre's_neighbours": [{"atoms": "Ta6–N5", "group": "NH₂(Ta), which leaves", "length_ang": 2.307, "bond_order": 0.4, "charge": -0.95, "hydrogen_bonds_accepted": 0}, {"atoms": "Ta6–O7", "group": "OH", "length_ang": 1.915, "bond_order": 0.98, "charge": -0.77, "hydrogen_bonds_accepted": 0, "angle_from_the_leaving_atom": 94}, {"atoms": "Ta6–O8", "group": "OH", "length_ang": 1.935, "bond_order": 0.91, "charge": -0.8, "hydrogen_bonds_accepted": 0, "angle_from_the_leaving_atom": 168}, {"atoms": "Ta6–O9", "group": "OH", "length_ang": 1.933, "bond_order": 0.92, "charge": -0.81, "hydrogen_bonds_accepted": 0, "angle_from_the_leaving_atom": 81}, {"atoms": "Ta6–O11", "group": "OH", "length_ang": 1.934, "bond_order": 0.9, "charge": -0.82, "hydrogen_bonds_accepted": 0, "angle_from_the_leaving_atom": 82}, {"atoms": "Ta6–O12", "group": "OH₂", "length_ang": 2.264, "bond_order": 0.32, "charge": -0.71, "hydrogen_bonds_accepted": 0, "angle_from_the_leaving_atom": 84}]}, {"point": "saddle 1", "what": "Between the two ends of its descents, Ta6–Cl10 forms.", "unstable_mode_per_cm": "49i", "that_mode_mostly_changes": ["Ta6–Cl10"], "free_energy_at_25_C_kJ_per_mol": {"ωB97M-V": -114.2, "PBE0-D3(BJ)": -83.8, "r²SCAN-D4": -99.3, "LC-ωPBE-D3(BJ)": -116.4, "ωB97M-V in C-PCM": -151.3}, "energy_without_thermal_terms_by_ωB97M-V_kJ_per_mol": -186.8, "centre": "Ta6", "centre's_charge": 1.89, "centre's_neighbours": [{"atoms": "Ta6–N5", "group": "NH₂(Ta), which leaves", "length_ang": 2.146, "bond_order": 0.6, "charge": -0.95, "hydrogen_bonds_accepted": 0}, {"atoms": "Ta6–O7", "group": "OH", "length_ang": 1.947, "bond_order": 0.89, "charge": -0.82, "hydrogen_bonds_accepted": 0, "angle_from_the_leaving_atom": 91}, {"atoms": "Ta6–O8", "group": "O", "length_ang": 1.748, "bond_order": 1.81, "charge": -0.73, "hydrogen_bonds_accepted": 0, "angle_from_the_leaving_atom": 101}, {"atoms": "Ta6–O9", "group": "OH₂", "length_ang": 2.247, "bond_order": 0.33, "charge": -0.69, "hydrogen_bonds_accepted": 0, "angle_from_the_leaving_atom": 163}, {"atoms": "Ta6–Cl10", "group": "Cl", "length_ang": 3.227, "bond_order": 0.13, "charge": -0.73, "hydrogen_bonds_accepted": 3, "angle_from_the_leaving_atom": 98}, {"atoms": "Ta6–O11", "group": "OH", "length_ang": 1.98, "bond_order": 0.76, "charge": -0.83, "hydrogen_bonds_accepted": 1, "angle_from_the_leaving_atom": 88}]}, {"point": "intermediate 1", "what": "an intermediate with the bond whole, and a new group other than water on the metal", "molecules": "Ta₂H₁₂NO₉Cl", "free_energy_at_25_C_kJ_per_mol": {"ωB97M-V": -139.2, "PBE0-D3(BJ)": -109.2, "r²SCAN-D4": -126.6, "LC-ωPBE-D3(BJ)": -144.9, "ωB97M-V in C-PCM": -181.1}, "energy_without_thermal_terms_by_ωB97M-V_kJ_per_mol": -218.1, "centre": "Ta6", "centre's_charge": 1.79, "centre's_neighbours": [{"atoms": "Ta6–N5", "group": "NH₂(Ta), which leaves", "length_ang": 2.203, "bond_order": 0.51, "charge": -0.94, "hydrogen_bonds_accepted": 0}, {"atoms": "Ta6–O7", "group": "O", "length_ang": 1.78, "bond_order": 1.61, "charge": -0.76, "hydrogen_bonds_accepted": 1, "angle_from_the_leaving_atom": 96}, {"atoms": "Ta6–O8", "group": "OH", "length_ang": 1.953, "bond_order": 0.87, "charge": -0.82, "hydrogen_bonds_accepted": 0, "angle_from_the_leaving_atom": 88}, {"atoms": "Ta6–O9", "group": "OH₂", "length_ang": 2.412, "bond_order": 0.21, "charge": -0.73, "hydrogen_bonds_accepted": 0, "angle_from_the_leaving_atom": 81}, {"atoms": "Ta6–Cl10", "group": "Cl", "length_ang": 2.474, "bond_order": 0.64, "charge": -0.54, "hydrogen_bonds_accepted": 0, "angle_from_the_leaving_atom": 165}, {"atoms": "Ta6–O11", "group": "OH", "length_ang": 1.987, "bond_order": 0.76, "charge": -0.82, "hydrogen_bonds_accepted": 1, "angle_from_the_leaving_atom": 84}]}, {"point": "saddle 2", "what": "Between the two ends of its descents, Ta6–N5 breaks and H17 moves from O7 to O13.", "unstable_mode_per_cm": "32i", "that_mode_mostly_changes": ["N5–Ta6"], "free_energy_at_25_C_kJ_per_mol": {"ωB97M-V": -92.7, "PBE0-D3(BJ)": -66.1, "r²SCAN-D4": -79.2, "LC-ωPBE-D3(BJ)": -93.9, "ωB97M-V in C-PCM": -123.9}, "energy_without_thermal_terms_by_ωB97M-V_kJ_per_mol": -161.7, "centre": "Ta6", "centre's_charge": 1.84, "centre's_neighbours": [{"atoms": "Ta6–N5", "group": "NH₂(Ta), which leaves", "length_ang": 3.28, "bond_order": 0.04, "charge": -0.91, "hydrogen_bonds_accepted": 0}, {"atoms": "Ta6–O7", "group": "OH", "length_ang": 2.048, "bond_order": 0.61, "charge": -0.83, "hydrogen_bonds_accepted": 1, "angle_from_the_leaving_atom": 77}, {"atoms": "Ta6–O8", "group": "O", "length_ang": 1.755, "bond_order": 1.76, "charge": -0.77, "hydrogen_bonds_accepted": 0, "angle_from_the_leaving_atom": 173}, {"atoms": "Ta6–O9", "group": "OH", "length_ang": 1.954, "bond_order": 0.85, "charge": -0.84, "hydrogen_bonds_accepted": 0, "angle_from_the_leaving_atom": 66}, {"atoms": "Ta6–Cl10", "group": "Cl", "length_ang": 2.488, "bond_order": 0.61, "charge": -0.57, "hydrogen_bonds_accepted": 0, "angle_from_the_leaving_atom": 77}, {"atoms": "Ta6–O11", "group": "OH", "length_ang": 1.995, "bond_order": 0.71, "charge": -0.82, "hydrogen_bonds_accepted": 1, "angle_from_the_leaving_atom": 82}], "other_changing_bonds": [{"atoms": "O7–H17", "length_ang": 1.469, "bond_order": 0.22}, {"atoms": "O13–H17", "length_ang": 1.044, "bond_order": 0.61}]}, {"point": "the products' complex", "molecules": "TaH₉NO₅⁺ + TaH₃O₄Cl⁻", "free_energy_at_25_C_kJ_per_mol": {"ωB97M-V": -185.3, "PBE0-D3(BJ)": -163.4, "r²SCAN-D4": -179.3, "LC-ωPBE-D3(BJ)": -193.7, "ωB97M-V in C-PCM": -227.5}, "energy_without_thermal_terms_by_ωB97M-V_kJ_per_mol": -252.9, "centre": "Ta6", "centre's_charge": 1.87, "centre's_neighbours": [{"atoms": "Ta6–N5", "group": "NH₃(Ta), which leaves", "length_ang": 4.144, "bond_order": 0, "charge": -0.8, "hydrogen_bonds_accepted": 0}, {"atoms": "Ta6–O7", "group": "OH", "length_ang": 1.951, "bond_order": 0.87, "charge": -0.83, "hydrogen_bonds_accepted": 0}, {"atoms": "Ta6–O8", "group": "OH", "length_ang": 2.021, "bond_order": 0.66, "charge": -0.84, "hydrogen_bonds_accepted": 1}, {"atoms": "Ta6–O9", "group": "OH", "length_ang": 1.961, "bond_order": 0.81, "charge": -0.82, "hydrogen_bonds_accepted": 1}, {"atoms": "Ta6–Cl10", "group": "Cl", "length_ang": 2.499, "bond_order": 0.6, "charge": -0.57, "hydrogen_bonds_accepted": 0}, {"atoms": "Ta6–O11", "group": "O", "length_ang": 1.774, "bond_order": 1.62, "charge": -0.78, "hydrogen_bonds_accepted": 1}]}], "barrier": {"at_25_C_kJ_per_mol": {"ωB97M-V": 46.5, "PBE0-D3(BJ)": 43.0, "r²SCAN-D4": 47.3, "LC-ωPBE-D3(BJ)": 51.0, "ωB97M-V in C-PCM": 57.2}, "range_over_the_methods_kJ_per_mol": 14.2, "that_range_as_percent_of_ωB97M-V's_barrier": 31, "by_ωB97M-V_it_runs": "from intermediate 1 to saddle 2", "its_parts_by_ωB97M-V_kJ_per_mol": {"energy_in_a_vacuum": 66.2, "the_continuum": -9.8, "zero_point_energy": -6.7, "thermal_enthalpy": 1.0, "minus_T_times_entropy": -4.2}, "the_same_rise_by_the_structures'_B3LYP-D4_kJ_per_mol": 38.8}, "rates": [{"celsius": 25, "barrier_by_ωB97M-V_kJ_per_mol": 46.5, "log10_of_the_rate_per_second_with_1_mol_per_L_of_etchant_with_its_parts_together": {"ωB97M-V": 4.6, "PBE0-D3(BJ)": 5.3, "r²SCAN-D4": 4.5, "LC-ωPBE-D3(BJ)": 3.9, "ωB97M-V in C-PCM": 2.8}}, {"celsius": 80, "barrier_by_ωB97M-V_kJ_per_mol": 46.0, "log10_of_the_rate_per_second_with_1_mol_per_L_of_etchant_with_its_parts_together": {"ωB97M-V": 6.1, "PBE0-D3(BJ)": 6.6, "r²SCAN-D4": 5.9, "LC-ωPBE-D3(BJ)": 5.4, "ωB97M-V in C-PCM": 4.5}}], "net_reaction": {"about": "That bond's reaction with the neutral reagent, between separate molecules in the continuum with no explicit water, each at 1 mol/L but for water, which is pure. Against eight measured equilibria, ωB97M-V's net reactions are 28 kJ/mol (109%) too favourable for the four in which HF replaces a borate's OH, and 6 (47%) off on average for the rest.", "smiles": "Cl + [O]=[Ta]([OH])([OH])[NH][Ta](=[O])([OH])[OH] >> [NH2][Ta](=[O])([OH])[OH] + [O]=[Ta]([OH])([OH])[Cl]", "free_energy_at_25_C_kJ_per_mol": {"ωB97M-V": -64.0, "PBE0-D3(BJ)": -65.9, "r²SCAN-D4": -67.6, "LC-ωPBE-D3(BJ)": -62.7, "CCSD(T)": -61.2, "ωB97M-V in C-PCM": -65.2}, "energy_without_thermal_terms_by_ωB97M-V_kJ_per_mol": -61.1}, "other_saddles_or_held_points": {"about": "These are the structures' own B3LYP-D4 energies, with no thermal terms, above the reactants' complex. None is on the paths above.", "list": [{"between": ["intermediate 1", "a side reaction's product"], "is_a_saddle": true, "energy_kJ_per_mol": 26.7, "changing_bonds_ang": ["Ta–Cl 3.28"]}, {"between": ["the products' complex", "a side reaction's product"], "is_a_saddle": true, "energy_kJ_per_mol": 95.0, "changing_bonds_ang": ["N–Ta 2.97"]}]}, "starts_in_the_search": 11550, "series": ["MO(OH)₂–NHMO(OH)₂, in which what changes is the element M", "TaO(OH)₂–NHTaO(OH)₂ with each etchant"], "structures_ang": {"the separate cluster": ["O 1.448 -1.079 -2.802", "Ta 0.127 -0.381 -1.878", "O -1.469 -1.450 -2.061", "O -0.241 1.424 -2.452", "N 0.719 -0.368 0.050", "Ta -0.038 0.330 1.787", "O -1.573 1.060 1.346", "O -0.296 -1.123 3.030", "O 1.159 1.637 2.548", "H -1.533 -2.271 -2.574", "H 0.242 1.897 -3.149", "H 1.640 -0.805 0.201", "H -1.157 -1.457 3.326", "H 0.972 2.585 2.629"], "the reactants' complex": ["O -1.828 -1.401 0.979", "Ta -0.200 -1.224 1.634", "O 0.395 -2.548 2.904", "O 0.586 -2.592 0.108", "N 0.968 0.176 0.474", "Ta -0.002 1.774 -0.878", "O 1.397 3.049 -0.586", "O -1.136 2.870 -1.999", "O -0.975 2.118 0.756", "Cl -0.099 -2.135 -2.792", "O 0.910 0.785 -2.267", "O -1.557 0.173 -1.260", "O -0.538 0.267 2.845", "H -0.105 -3.345 3.144", "H 0.375 -2.451 -0.866", "H 1.500 0.743 1.144", "H -1.942 2.604 -2.465", "H 2.181 3.125 -1.152", "H -0.974 1.611 1.594", "H 1.512 -2.884 0.161", "H 1.668 -0.304 -0.098", "H -1.233 -0.554 -1.850", "H -1.891 -0.301 -0.459", "H 0.837 -0.165 -2.506", "H 0.153 0.608 3.435"], "saddle 1": ["O -0.273 2.191 -0.218", "Ta -0.649 1.069 -1.727", "O -0.584 -0.497 -2.850", "O 1.447 0.313 -1.287", "N -1.307 -0.454 -0.124", "Ta -0.171 -1.222 1.527", "O -0.842 0.200 2.676", "O -1.133 -2.610 1.978", "O 1.447 -1.585 3.042", "Cl 2.062 1.103 1.680", "O 1.188 -1.840 0.226", "O 0.158 2.278 -3.019", "O -2.495 1.495 -2.009", "H -0.106 -1.336 -2.785", "H 1.883 0.784 -0.541", "H -1.642 -1.260 -0.663", "H 0.337 2.053 0.535", "H -0.410 1.066 2.735", "H 2.065 -0.824 3.008", "H 1.453 -0.630 -0.967", "H -2.152 -0.033 0.278", "H 1.147 -1.654 3.966", "H 0.366 2.018 -3.929", "H 1.227 -2.780 -0.010", "H -3.014 2.154 -1.522"], "intermediate 1": ["O -2.165 0.250 -0.474", "Ta -0.920 1.577 -1.094", "O 0.707 2.633 -1.234", "O -0.827 2.148 1.089", "N 0.538 -0.055 -0.498", "Ta 0.645 -1.189 1.387", "O 0.139 0.156 2.437", "O 2.576 -0.894 1.372", "O 1.323 -2.927 -0.142", "Cl 0.837 -2.973 3.090", "O -1.139 -1.874 0.842", "O -2.172 3.060 -1.152", "O -0.957 1.137 -2.965", "H 1.581 2.586 -0.824", "H -0.472 1.430 1.702", "H 1.483 0.281 -0.704", "H 3.238 -1.350 0.833", "H -1.939 -0.572 0.027", "H 0.729 -3.684 -0.277", "H -0.309 2.948 1.272", "H 0.358 -0.768 -1.214", "H 2.205 -3.310 -0.011", "H -2.571 3.531 -0.406", "H -1.293 -2.660 0.298", "H -1.595 0.517 -3.352"], "saddle 2": ["O -1.062 2.716 -1.296", "Ta -1.191 1.392 -0.142", "O -3.110 1.285 0.220", "O -1.240 2.685 1.748", "N -0.889 -0.120 -1.401", "Ta 1.712 -2.007 -0.741", "O 2.464 -0.114 -0.526", "O 3.052 -3.125 -0.555", "O 0.094 -3.023 -1.152", "Cl 1.978 -1.506 -3.164", "O 1.089 -1.738 1.134", "O -1.092 -0.296 1.460", "O 0.866 1.503 0.542", "H -3.716 1.961 -0.115", "H -2.070 2.647 2.252", "H -1.131 -1.089 -1.192", "H 1.555 0.859 0.095", "H 2.909 0.290 -1.286", "H 0.112 -3.990 -1.217", "H -0.522 2.603 2.398", "H -0.684 -0.019 -2.394", "H -0.281 -0.887 1.388", "H -1.861 -0.882 1.534", "H 1.747 -1.530 1.816", "H 1.269 2.384 0.593"], "the products' complex": ["O 0.603 -0.347 1.694", "Ta -1.040 -1.265 1.479", "O -2.649 -1.938 0.642", "O -1.582 0.525 0.321", "N -0.077 -1.850 -0.551", "Ta 1.811 1.790 -1.153", "O 3.261 2.045 -2.433", "O -0.020 2.379 -0.532", "O 0.844 0.467 -2.231", "Cl 2.409 4.053 -0.278", "O 2.472 0.731 0.106", "O -0.492 -2.999 2.126", "O -1.878 -0.554 3.080", "H -3.037 -1.876 -0.241", "H -0.956 1.264 0.000", "H -0.663 -2.481 -1.104", "H -0.110 3.208 -0.040", "H 1.314 0.064 1.133", "H 0.264 0.749 -2.955", "H -2.356 0.508 -0.261", "H 0.143 -1.039 -1.150", "H 0.809 -2.339 -0.398", "H 0.393 -3.173 2.484", "H 3.343 2.784 -3.053", "H -2.806 -0.706 3.315"]}, "run_times": ["search by a learned potential (OrbMol-v2) plus a model of solvation (25 atoms): 951 s on 32 vCPUs (AMD EPYC).", "convergence of saddles, with the descents to their ends, by B3LYP-D4 in C-PCM water, in PySCF, 6 runs (25 atoms): 162 to 2,186 s each on 16 vCPUs (AMD EPYC, Intel Xeon).", "relaxation of the lowest candidates by B3LYP-D4 in C-PCM water, in PySCF, 3 runs (25 atoms): 589 to 809 s each on 16 vCPUs (AMD EPYC).", "search by a learned potential (OrbMol-v2) plus a model of solvation, 8 runs (9 to 25 atoms): 14 to 999 s each on 16 vCPUs (AMD EPYC, Intel Xeon).", "vibrations by B3LYP-D4 in C-PCM water, in PySCF, 5 runs (25 atoms): 616 to 788 s each on 32 vCPUs (AMD EPYC).", "def2-TZVPD single points in PySCF, in four functionals in SMD water, and in ωB97M-V also in C-PCM and a vacuum, 5 runs (25 atoms): 705 to 893 s each on 8 vCPUs (AMD EPYC).", "relaxation of the lowest candidates by B3LYP-D4 in C-PCM water, in PySCF (14 atoms): 260 s on 8 vCPUs (AMD EPYC).", "vibrations by B3LYP-D4 in C-PCM water, in PySCF (14 atoms): 252 s on 16 vCPUs (AMD EPYC).", "relaxation of the lowest candidates by B3LYP-D4 in C-PCM water, in PySCF, 5 runs (2 to 11 atoms): 16 to 324 s each on 4 vCPUs (AMD EPYC).", "vibrations by B3LYP-D4 in C-PCM water, in PySCF, 5 runs (2 to 11 atoms): 7 to 170 s each on 4 vCPUs (AMD EPYC, Intel Xeon).", "search by a learned potential (OrbMol-v2) plus a model of solvation, 3 runs (2 to 9 atoms): 9 to 246 s each on 4 vCPUs (AMD EPYC).", "def2-TZVPD single points in PySCF, in four functionals in SMD water, and in ωB97M-V also in C-PCM and a vacuum, 6 runs (2 to 14 atoms): 9 to 483 s each on 4 vCPUs (AMD EPYC)."]}